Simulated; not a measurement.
{"formula": "AuSn4", "space_group": "Ccce", "property": "electric field gradients and quadrupole couplings", "method": {"name": "r²SCAN", "program": "dft", "known_error": "These runs use's own PAW data, which differ from the ground state's."}, "notes": ["The gradients are for atoms at rest. Vzz is the tensor's principal value of largest size. A coupling is the size of eQVzz/h, for the isotope's tabulated quadrupole moment Q (Stone, IAEA, INDC(NDS)-0833, 2021).", "Spin–orbit coupling is left out, which can move the gradients at and beside Au and Sn. In our tests it moved some heavy elements' by next to nothing, and Bi's in Bi₂Se₃ by over half.", "The remaining notes are on the crystal's structure and ground state.", "r²SCAN puts grey tin, the reference for Sn, about 0.1 eV per atom too far below white tin, the metal (against the real difference in Mehl et al., arXiv:2010.07168). So a metal's formation energy can be about 0.1 eV too high for each Sn atom, as our fit to measured intermetallics also finds, with a wide scatter. That changes its energy above the hull only where elemental Sn is a competing phase."], "caution": "Some of these results are doubtful; see the notes after them.", "structure": {"origin_choice": 2, "cell": {"a": 6.574, "b": 11.858, "c": 6.539}, "sites": [["Au", "4a", 0, 0.25, 0.25], ["Sn", "16i", 0.1649, 0.1194, 0.5852]], "relaxed_in": "r²SCAN", "starting_structure": "a calculated one from the Materials Project"}, "values": {"sites": {"Au": {"Vzz_1e21_V_per_m2": 4.41, "asymmetry": 0.23, "Vzz_axis": "along b", "isotope": "197Au", "quadrupole_coupling_size_MHz": 58.3, "highest_NQR_line_MHz": 29.4}, "Sn": {"Vzz_1e21_V_per_m2": 4.3, "asymmetry": 0.77}}}, "ground_state": {"method": "r²SCAN", "program": "dft", "energy_above_hull_meV_per_atom": 80, "magnetic_order": "none"}, "notes_on_the_results": {"notes": ["By Löwdin's projections in the DFT code, Au's d orbitals hold 9.56 electrons, and dxy + dx²−y² − (dxz + dyz)/2 − dz² is −0.04, with z along the axis of Vzz. These counts move charge from anions to cations, so they compare only between sites with like neighbours, and to about 0.03 electron. A positive imbalance makes Vzz more positive, but uneven p orbitals, which aren't counted, often outweigh it.", "The gradient at Au is less sure than the known error says. Those of linear gold(I) were 11 to 38% too small, and those of square-planar gold(III) up to 1.9 mm/s off, most of all where the measured one is near zero.", "At Sn, a coarser mesh of k-points may change the gradient by up to a quarter, or by 0.04 × 10²¹ V/m² where it is small."]}, "run_times": {"this_property": ["r²SCAN single point with electric field gradients (10 atoms, 1,600 k-points): 4.0 min on 4 vCPUs (Intel Xeon).", "r²SCAN single point with electric field gradients on a coarser k-mesh as a check (10 atoms, 720 k-points): 68 s on 4 vCPUs (Intel Xeon).", "r²SCAN single point (10 atoms, 360 k-points): 40 s on 4 vCPUs (AMD EPYC).", "Together these used 23 vCPU-minutes."]}}